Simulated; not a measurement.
{"formula": "Y2ScZrP4", "space_group": "P2/m", "property": "Bader charges", "method": {"name": "r²SCAN, with Bader's analysis of the density", "program": "our DFT code", "known_error": "In our tests on over 100 crystals, our DFT code's and VASP's mean charges of an element differed by 0.01 e in the median, and by about 0.3 e at most, in perchlorates, where our DFT code's match a calculation with all the electrons."}, "notes": ["A Bader charge is not an oxidation state: in a salt it's usually smaller, and in an alloy it also counts how the atoms share the space.", "Our own script averages the atoms' charges, and gives any maximum of the density on a bond between two like atoms of a non-metal or metalloid to those atoms.", "Electrons between the atoms, as in an electride, count as an atom's unless the density has a maximum there."], "structure": {"cell": {"a": 6.707, "b": 3.871, "c": 6.721, "beta": 109.34}, "sites": [["Y", "1a", 0, 0, 0], ["Y", "1e", 0.5, 0.5, 0], ["Sc", "1f", 0, 0.5, 0.5], ["Zr", "1g", 0.5, 0, 0.5], ["P", "2m", 0.2454, 0, 0.734], ["P", "2n", 0.2556, 0.5, 0.2657]], "relaxed_in": "r²SCAN", "starting_structure": "a calculated one from the Alexandria database"}, "values": {"mean_charges_e": {"Y": 1.8, "Sc": 1.71, "Zr": 1.87, "P": -1.8}, "mean_basin_volumes_Å3": {"Y": 14.7, "Sc": 10.8, "Zr": 13.8, "P": 27.7}}, "ground_state": {"method": "r²SCAN", "program": "our DFT code", "energy_above_hull_meV_per_atom": 8, "magnetic_order": "none"}, "run_times": {"this_property": ["Our DFT code, r²SCAN single point with Bader charges (8 atoms, 560 k-points): 9 s on 16 vCPUs (AMD EPYC)."]}}